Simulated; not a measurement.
{"material": "amorphous La₂Si₂O₇ on 4H-SiC", "family": "amorphous insulators on GaN and silicon carbide", "design": {"channel": "4H-SiC", "host": "La", "guest": "Si", "share": 0.5, "nitrogen": 0}, "what": "one periodic stack of amorphous La₂Si₂O₇ and 4H-SiC(0001), with two interfaces", "formula": "La18C120H24O75Si138", "method": "Quenched from the melt with the learned potential PET-MAD, and partly relaxed in r²SCAN with the channel's inner planes held. The barriers use this stack's line-up, HSE06 edges for the channel, and dielectric-dependent PBE0 edges for the vibrating glass. The channel is two mirrored halves, whose backs are capped with hydrogen and face each other across a gap.", "check_against_measurements": {"summary": "Barriers for holes were compared with 18 photoemission values from three groups, mostly of simple oxides on GaN. A change of insulator within one group's values was 0.63 eV off, against 1.03 eV for predicting no change, but among the metal oxides alone it was hardly better than predicting no change. Barriers for electrons failed the same check (1.6 eV off, no better than no change), and oxynitrides, the interface's own dipole and the other properties are unchecked.", "properties": {"barrier for holes": {"bar": "missed, with an error in a change of 0.63 eV, where 0.5 was allowed and predicting no change gives 1.03", "least_change_taken_as_resolved": "0.65 eV"}}, "failed": {"barrier for electrons": "an error in a change of 1.63 eV, against a bar of 0.50 and 1.60 for predicting no change"}}, "known_limit": "Against 12 measured cases on GaN and SiC, ten of this method's conduction edges were within about 0.8 eV, as often high as low. MgO's was about 3 eV too low, and that of an oxide of Al and Ti 1.5 eV too high. So a change in the barrier for electrons between insulators was no better than predicting none.", "caveats": ["By our own rule, a cell is partly crystallised if its cations' strongest Bragg peak is over half a perfect crystal's. Glassy ones have 0.15 to 0.4 of it, and some lie between.", "The hybrid's gaps of these glasses can miss those of real films by about 2 eV either way. Silica's is 9.9 eV against a measured 8.9 (Afanas'ev and Stesmans, 2000), and MgO's barriers on GaN are 2.3 eV for holes and 0.1 for electrons, against a measured 1.2 and 2.8 (Supardan and colleagues, 2019)."], "against_photoemission": "This very pair wasn't compared. In the check's SiO₂ on 4H-SiC, the insulator's conduction edge over the channel's valence edge is 0.13 eV above one group's measured value, and the barrier for holes is 0.88 eV above one group's measured value. This design may miss by another amount.", "quench_ps": 13.8, "partly_crystallised": false, "strongest_bragg_peak_of_the_cations": 0.177, "barriers_ev": {"electrons": 1.571, "holes": 2.043}, "r2scan_gap_at_one_k_point_ev": 3.029, "largest_force_left_ev_angstrom": 0.352, "structure_from_learned_potential": {"lattice_angstrom": [[9.228, 5.328, 0.0], [-9.228, 5.328, 0.0], [0.0, 0.0, 45.98]], "sites_fractional": [["Si", 0.998, 0.5048, 0.5944], ["Si", 0.1668, 0.8326, 0.5965], ["Si", 0.0021, 0.0067, 0.5989], ["Si", 0.1671, 0.3417, 0.5953], ["Si", 0.3404, 0.6706, 0.5936], ["Si", 0.3334, 0.17, 0.5975], ["Si", 0.5046, 0.4999, 0.5956], ["Si", 0.6683, 0.8343, 0.5958], ["Si", 0.5005, 0.0013, 0.5982], ["Si", 0.6668, 0.3347, 0.5944], ["Si", 0.8286, 0.6661, 0.5962], ["Si", 0.8322, 0.1671, 0.5982], ["C", 0.1688, 0.668, 0.5821], ["C", 0.3329, 0.0008, 0.5842], ["C", 0.1669, 0.1721, 0.5836], ["C", 0.3374, 0.5014, 0.5821], ["C", 0.503, 0.8387, 0.5822], ["C", 0.4997, 0.3325, 0.5818], ["C", 0.6662, 0.6672, 0.5816], ["C", 0.8359, 0.0036, 0.5832], ["C", 0.6662, 0.1666, 0.5835], ["C", 0.8328, 0.5028, 0.5813], ["C", 0.9995, 0.8355, 0.5847], ["C", 0.9978, 0.3361, 0.5831], ["Si", 0.1669, 0.6671, 0.5408], ["Si", 0.3334, 0.0002, 0.542], ["Si", 0.1663, 0.1674, 0.5419], ["Si", 0.3345, 0.4999, 0.5408], ["Si", 0.5009, 0.8351, 0.5412], ["Si", 0.4996, 0.333, 0.541], ["Si", 0.6666, 0.6666, 0.541], ["Si", 0.8342, 0.0009, 0.5419], ["Si", 0.6662, 0.1658, 0.5417], ["Si", 0.833, 0.5007, 0.5406], ["Si", 0.9995, 0.834, 0.5421], ["Si", 0.999, 0.3331, 0.5414], ["C", 0.1667, 0.5, 0.5277], ["C", 0.3333, 0.8333, 0.5277], ["C", 0.1667, 1.0, 0.5277], ["C", 0.3333, 0.3333, 0.5277], ["C", 0.5, 0.6667, 0.5277], ["C", 0.5, 0.1667, 0.5277], ["C", 0.6667, 0.5, 0.5277], ["C", 0.8333, 0.8333, 0.5277], ["C", 0.6667, 1.0, 0.5277], ["C", 0.8333, 0.3333, 0.5277], ["C", 0.0, 0.6667, 0.5277], ["C", 0.0, 0.1667, 0.5277], ["Si", 0.1667, 0.5, 0.4865], ["Si", 0.3333, 0.8333, 0.4865], ["Si", 0.1667, 1.0, 0.4865], ["Si", 0.3333, 0.3333, 0.4865], ["Si", 0.5, 0.6667, 0.4865], ["Si", 0.5, 0.1667, 0.4865], ["Si", 0.6667, 0.5, 0.4865], ["Si", 0.8333, 0.8333, 0.4865], ["Si", 0.6667, 1.0, 0.4865], ["Si", 0.8333, 0.3333, 0.4865], ["Si", 0.0, 0.6667, 0.4865], ["Si", 0.0, 0.1667, 0.4865], ["C", 0.1667, 0.6667, 0.4728], ["C", 0.3333, 0.0, 0.4728], ["C", 0.1667, 0.1667, 0.4728], ["C", 0.3333, 0.5, 0.4728], ["C", 0.5, 0.8333, 0.4728], ["C", 0.5, 0.3333, 0.4728], ["C", 0.6667, 0.6667, 0.4728], ["C", 0.8333, 0.0, 0.4728], ["C", 0.6667, 0.1667, 0.4728], ["C", 0.8333, 0.5, 0.4728], ["C", 0.0, 0.8333, 0.4728], ["C", 0.0, 0.3333, 0.4728], ["Si", 0.1667, 0.6667, 0.4317], ["Si", 0.3333, 0.0, 0.4317], ["Si", 0.1667, 0.1667, 0.4317], ["Si", 0.3333, 0.5, 0.4317], ["Si", 0.5, 0.8333, 0.4317], ["Si", 0.5, 0.3333, 0.4317], ["Si", 0.6667, 0.6667, 0.4317], ["Si", 0.8333, 0.0, 0.4317], ["Si", 0.6667, 0.1667, 0.4317], ["Si", 0.8333, 0.5, 0.4317], ["Si", 0.0, 0.8333, 0.4317], ["Si", 0.0, 0.3333, 0.4317], ["C", 1.0, 0.5, 0.4182], ["C", 0.1667, 0.8333, 0.4182], ["C", 0.0, 0.0, 0.4182], ["C", 0.1667, 0.3333, 0.4182], ["C", 0.3333, 0.6667, 0.4182], ["C", 0.3333, 0.1667, 0.4182], ["C", 0.5, 0.5, 0.4182], ["C", 0.6667, 0.8333, 0.4182], ["C", 0.5, 1.0, 0.4182], ["C", 0.6667, 0.3333, 0.4182], ["C", 0.8333, 0.6667, 0.4182], ["C", 0.8333, 0.1667, 0.4182], ["Si", 1.0, 0.5, 0.377], ["Si", 0.1667, 0.8333, 0.377], ["Si", 0.0, 0.0, 0.377], ["Si", 0.1667, 0.3333, 0.377], ["Si", 0.3333, 0.6667, 0.377], ["Si", 0.3333, 0.1667, 0.377], ["Si", 0.5, 0.5, 0.377], ["Si", 0.6667, 0.8333, 0.377], ["Si", 0.5, 1.0, 0.377], ["Si", 0.6667, 0.3333, 0.377], ["Si", 0.8333, 0.6667, 0.377], ["Si", 0.8333, 0.1667, 0.377], ["C", 0.1667, 0.6667, 0.3633], ["C", 0.3333, 0.0, 0.3633], ["C", 0.1667, 0.1667, 0.3633], ["C", 0.3333, 0.5, 0.3633], ["C", 0.5, 0.8333, 0.3633], ["C", 0.5, 0.3333, 0.3633], ["C", 0.6667, 0.6667, 0.3633], ["C", 0.8333, 0.0, 0.3633], ["C", 0.6667, 0.1667, 0.3633], ["C", 0.8333, 0.5, 0.3633], ["C", 0.0, 0.8333, 0.3633], ["C", 0.0, 0.3333, 0.3633], ["H", 0.1667, 0.6667, 0.34], ["H", 0.3333, 0.0, 0.34], ["H", 0.1667, 0.1667, 0.34], ["H", 0.3333, 0.5, 0.34], ["H", 0.5, 0.8333, 0.34], ["H", 0.5, 0.3333, 0.34], ["H", 0.6667, 0.6667, 0.34], ["H", 0.8333, 0.0, 0.34], ["H", 0.6667, 0.1667, 0.34], ["H", 0.8333, 0.5, 0.34], ["H", 0.0, 0.8333, 0.34], ["H", 0.0, 0.3333, 0.34], ["Si", 0.9999, 0.5011, 0.0014], ["Si", 0.1665, 0.8324, 0.0029], ["Si", 0.0001, 0.9987, 0.9982], ["Si", 0.1601, 0.3323, 0.9965], ["Si", 0.3343, 0.6648, 0.0011], ["Si", 0.333, 0.1668, 0.9989], ["Si", 0.4971, 0.4961, 0.0016], ["Si", 0.6638, 0.8276, 0.0011], ["Si", 0.5017, 0.0018, 0.9996], ["Si", 0.6668, 0.3355, 0.0014], ["Si", 0.8364, 0.6665, 0.0013], ["Si", 0.8266, 0.1627, 0.9994], ["C", 0.168, 0.6652, 0.0143], ["C", 0.3343, 0.9996, 0.0132], ["C", 0.1647, 0.1674, 0.0118], ["C", 0.3295, 0.4963, 0.0134], ["C", 0.5, 0.8337, 0.0136], ["C", 0.498, 0.3319, 0.0142], ["C", 0.6676, 0.6636, 0.0139], ["C", 0.8313, 0.9976, 0.0123], ["C", 0.6648, 0.1659, 0.0139], ["C", 0.8355, 0.5018, 0.0148], ["C", 1.0, 0.834, 0.0144], ["C", 0.9947, 0.3307, 0.0124], ["Si", 0.1671, 0.6661, 0.0554], ["Si", 0.3339, 0.0004, 0.0548], ["Si", 0.1664, 0.1673, 0.0537], ["Si", 0.3319, 0.4984, 0.0547], ["Si", 0.5001, 0.8338, 0.055], ["Si", 0.499, 0.333, 0.055], ["Si", 0.6671, 0.6661, 0.0552], ["Si", 0.8332, 0.9999, 0.0544], ["Si", 0.6663, 0.1663, 0.055], ["Si", 0.8338, 0.5004, 0.0555], ["Si", 0.9999, 0.8339, 0.0552], ["Si", 0.999, 0.3325, 0.0543], ["C", 0.1667, 0.5, 0.0683], ["C", 0.3333, 0.8333, 0.0683], ["C", 0.1667, 1.0, 0.0683], ["C", 0.3333, 0.3333, 0.0683], ["C", 0.5, 0.6667, 0.0683], ["C", 0.5, 0.1667, 0.0683], ["C", 0.6667, 0.5, 0.0683], ["C", 0.8333, 0.8333, 0.0683], ["C", 0.6667, 1.0, 0.0683], ["C", 0.8333, 0.3333, 0.0683], ["C", 0.0, 0.6667, 0.0683], ["C", 0.0, 0.1667, 0.0683], ["Si", 0.1667, 0.5, 0.1095], ["Si", 0.3333, 0.8333, 0.1095], ["Si", 0.1667, 1.0, 0.1095], ["Si", 0.3333, 0.3333, 0.1095], ["Si", 0.5, 0.6667, 0.1095], ["Si", 0.5, 0.1667, 0.1095], ["Si", 0.6667, 0.5, 0.1095], ["Si", 0.8333, 0.8333, 0.1095], ["Si", 0.6667, 1.0, 0.1095], ["Si", 0.8333, 0.3333, 0.1095], ["Si", 0.0, 0.6667, 0.1095], ["Si", 0.0, 0.1667, 0.1095], ["C", 0.1667, 0.6667, 0.1232], ["C", 0.3333, 0.0, 0.1232], ["C", 0.1667, 0.1667, 0.1232], ["C", 0.3333, 0.5, 0.1232], ["C", 0.5, 0.8333, 0.1232], ["C", 0.5, 0.3333, 0.1232], ["C", 0.6667, 0.6667, 0.1232], ["C", 0.8333, 0.0, 0.1232], ["C", 0.6667, 0.1667, 0.1232], ["C", 0.8333, 0.5, 0.1232], ["C", 0.0, 0.8333, 0.1232], ["C", 0.0, 0.3333, 0.1232], ["Si", 0.1667, 0.6667, 0.1643], ["Si", 0.3333, 0.0, 0.1643], ["Si", 0.1667, 0.1667, 0.1643], ["Si", 0.3333, 0.5, 0.1643], ["Si", 0.5, 0.8333, 0.1643], ["Si", 0.5, 0.3333, 0.1643], ["Si", 0.6667, 0.6667, 0.1643], ["Si", 0.8333, 0.0, 0.1643], ["Si", 0.6667, 0.1667, 0.1643], ["Si", 0.8333, 0.5, 0.1643], ["Si", 0.0, 0.8333, 0.1643], ["Si", 0.0, 0.3333, 0.1643], ["C", 1.0, 0.5, 0.1779], ["C", 0.1667, 0.8333, 0.1779], ["C", 0.0, 0.0, 0.1779], ["C", 0.1667, 0.3333, 0.1779], ["C", 0.3333, 0.6667, 0.1779], ["C", 0.3333, 0.1667, 0.1779], ["C", 0.5, 0.5, 0.1779], ["C", 0.6667, 0.8333, 0.1779], ["C", 0.5, 1.0, 0.1779], ["C", 0.6667, 0.3333, 0.1779], ["C", 0.8333, 0.6667, 0.1779], ["C", 0.8333, 0.1667, 0.1779], ["Si", 1.0, 0.5, 0.219], ["Si", 0.1667, 0.8333, 0.219], ["Si", 0.0, 0.0, 0.219], ["Si", 0.1667, 0.3333, 0.219], ["Si", 0.3333, 0.6667, 0.219], ["Si", 0.3333, 0.1667, 0.219], ["Si", 0.5, 0.5, 0.219], ["Si", 0.6667, 0.8333, 0.219], ["Si", 0.5, 1.0, 0.219], ["Si", 0.6667, 0.3333, 0.219], ["Si", 0.8333, 0.6667, 0.219], ["Si", 0.8333, 0.1667, 0.219], ["C", 0.1667, 0.6667, 0.2328], ["C", 0.3333, 0.0, 0.2328], ["C", 0.1667, 0.1667, 0.2328], ["C", 0.3333, 0.5, 0.2328], ["C", 0.5, 0.8333, 0.2328], ["C", 0.5, 0.3333, 0.2328], ["C", 0.6667, 0.6667, 0.2328], ["C", 0.8333, 0.0, 0.2328], ["C", 0.6667, 0.1667, 0.2328], ["C", 0.8333, 0.5, 0.2328], ["C", 0.0, 0.8333, 0.2328], ["C", 0.0, 0.3333, 0.2328], ["H", 0.1667, 0.6667, 0.256], ["H", 0.3333, 0.0, 0.256], ["H", 0.1667, 0.1667, 0.256], ["H", 0.3333, 0.5, 0.256], ["H", 0.5, 0.8333, 0.256], ["H", 0.5, 0.3333, 0.256], ["H", 0.6667, 0.6667, 0.256], ["H", 0.8333, 0.0, 0.256], ["H", 0.6667, 0.1667, 0.256], ["H", 0.8333, 0.5, 0.256], ["H", 0.0, 0.8333, 0.256], ["H", 0.0, 0.3333, 0.256], ["O", 0.9801, 0.0573, 0.849], ["O", 0.264, 0.7018, 0.7477], ["O", 0.0551, 0.7378, 0.9183], ["O", 0.3496, 0.665, 0.6292], ["Si", 0.9164, 0.6359, 0.895], ["O", 0.0088, 0.5305, 0.9647], ["La", 0.5637, 0.2571, 0.7328], ["Si", 0.2871, 0.9986, 0.7067], ["O", 0.6684, 0.8262, 0.6303], ["O", 0.9861, 0.6712, 0.6782], ["O", 0.9174, 0.1536, 0.7497], ["La", 0.8059, 0.9468, 0.6671], ["O", 0.6745, 0.3549, 0.6303], ["O", 0.0106, 0.0215, 0.6345], ["O", 0.395, 0.2267, 0.907], ["Si", 0.3898, 0.276, 0.874], ["La", 0.6906, 0.2748, 0.8059], ["O", 0.96, 0.1451, 0.8994], ["O", 0.0083, 0.4793, 0.8182], ["Si", 0.2984, 0.4141, 0.7512], ["O", 0.0823, 0.4637, 0.8749], ["La", 0.7237, 0.6801, 0.7558], ["O", 0.9306, 0.6755, 0.7344], ["O", 0.6406, 0.7942, 0.9652], ["O", 0.3635, 0.0031, 0.737], ["O", 0.2118, 0.4403, 0.777], ["La", 0.9778, 0.3453, 0.9246], ["O", 0.3589, 0.5799, 0.8407], ["O", 0.3385, 0.4921, 0.6762], ["O", 0.3495, 0.1678, 0.6994], ["La", 0.7494, 0.0568, 0.8577], ["O", 0.799, 0.6862, 0.8967], ["O", 0.0876, 0.9941, 0.8965], ["O", 0.3939, 0.1584, 0.8526], ["Si", 0.9598, 0.762, 0.7044], ["O", 0.677, 0.4598, 0.6797], ["O", 0.2267, 0.2614, 0.8713], ["O", 0.6102, 0.1481, 0.6855], ["O", 0.1739, 0.5964, 0.6695], ["La", 0.382, 0.6934, 0.7098], ["O", 0.9922, 0.5224, 0.6309], ["O", 0.6762, 0.3503, 0.9672], ["O", 0.5407, 0.0378, 0.8345], ["O", 0.6807, 0.2114, 0.9198], ["O", 0.4489, 0.5567, 0.741], ["La", 0.3795, 0.7062, 0.8798], ["La", 0.5939, 0.6144, 0.8363], ["O", 0.4894, 0.64, 0.9174], ["La", 0.0287, 0.5637, 0.7639], ["O", 0.7017, 0.8932, 0.7662], ["La", 0.2152, 0.2189, 0.668], ["Si", 0.394, 0.0046, 0.8519], ["O", 0.8047, 0.1492, 0.963], ["O", 0.5616, 0.8857, 0.6819], ["O", 0.161, 0.808, 0.6326], ["Si", 0.7709, 0.0658, 0.7706], ["Si", 0.9655, 0.4692, 0.8523], ["O", 0.4189, 0.3826, 0.8122], ["La", 0.2748, 0.0023, 0.9266], ["La", 0.8322, 0.3303, 0.6703], ["O", 0.7123, 0.4305, 0.767], ["Si", 0.2636, 0.5297, 0.6506], ["O", 0.5281, 0.4342, 0.8721], ["La", 0.3616, 0.8981, 0.7816], ["La", 0.8346, 0.892, 0.9243], ["O", 0.5219, 0.4919, 0.6317], ["Si", 0.348, 0.2374, 0.7921], ["Si", 0.4887, 0.6522, 0.9513], ["O", 0.3482, 0.2934, 0.7582], ["O", 0.663, 0.9632, 0.9194], ["O", 0.499, 0.5132, 0.9653], ["O", 0.4458, 0.1614, 0.7888], ["O", 0.6153, 0.8136, 0.8624], ["O", 0.9611, 0.6212, 0.8619], ["O", 0.3324, 0.1775, 0.6324], ["O", 0.9406, 0.3819, 0.7214], ["O", 0.3425, 0.1631, 0.9643], ["Si", 0.0686, 0.114, 0.879], ["O", 0.5155, 0.0093, 0.963], ["O", 0.9627, 0.1875, 0.6907], ["Si", 0.9955, 0.2645, 0.7226], ["O", 0.1751, 0.3442, 0.7251], ["O", 0.3867, 0.9412, 0.8847], ["O", 0.9897, 0.9806, 0.9632], ["O", 0.1149, 0.7921, 0.7837], ["Si", 0.0072, 0.6739, 0.9516], ["Si", 0.6632, 0.4912, 0.6464], ["O", 0.8599, 0.6691, 0.9642], ["O", 0.1116, 0.9199, 0.7046], ["O", 0.1506, 0.8126, 0.9669], ["O", 0.8082, 0.3232, 0.8553], ["O", 0.654, 0.1205, 0.7627], ["O", 0.8313, 0.173, 0.6337], ["O", 0.1838, 0.1346, 0.803], ["O", 0.1727, 0.3774, 0.6318], ["O", 0.2585, 0.8881, 0.8332], ["O", 0.8157, 0.1283, 0.8043], ["La", 0.1718, 0.3622, 0.8235], ["O", 0.3542, 0.6656, 0.9651], ["Si", 0.6571, 0.081, 0.9402], ["Si", 0.5075, 0.9936, 0.6694], ["Si", 0.0838, 0.6649, 0.6524], ["O", 0.8271, 0.7928, 0.7016], ["O", 0.3402, 0.9189, 0.6828], ["O", 0.8648, 0.4916, 0.9143], ["O", 0.8034, 0.6396, 0.632], ["La", 0.614, 0.4084, 0.9255], ["La", 0.0373, 0.8838, 0.8179], ["O", 0.5023, 0.0012, 0.6341], ["O", 0.7922, 0.7165, 0.8036], ["O", 0.1372, 0.3414, 0.9619]]}, "structure_after_r2scan": {"lattice_angstrom": [[9.228, 5.328, 0.0], [-9.228, 5.328, 0.0], [0.0, 0.0, 45.98]], "sites_fractional": [["Si", 0.9984, 0.505, 0.5943], ["Si", 0.167, 0.8327, 0.5965], ["Si", 0.0025, 0.0069, 0.5985], ["Si", 0.168, 0.3431, 0.5955], ["Si", 0.3407, 0.671, 0.5938], ["Si", 0.3333, 0.1704, 0.5974], ["Si", 0.5048, 0.5, 0.5955], ["Si", 0.668, 0.8339, 0.5955], ["Si", 0.5002, 0.0016, 0.5975], ["Si", 0.667, 0.3347, 0.5944], ["Si", 0.8281, 0.6654, 0.5962], ["Si", 0.8324, 0.1676, 0.5979], ["C", 0.1693, 0.6682, 0.582], ["C", 0.3325, 0.0009, 0.5839], ["C", 0.167, 0.1729, 0.5834], ["C", 0.3378, 0.5021, 0.582], ["C", 0.5027, 0.8387, 0.582], ["C", 0.5, 0.3327, 0.5817], ["C", 0.6663, 0.6672, 0.5814], ["C", 0.8357, 0.0036, 0.583], ["C", 0.6663, 0.1671, 0.5832], ["C", 0.8331, 0.5025, 0.5812], ["C", 0.9995, 0.8351, 0.5846], ["C", 0.9985, 0.3366, 0.5831], ["Si", 0.1671, 0.6671, 0.541], ["Si", 0.3332, 0.0001, 0.542], ["Si", 0.1664, 0.1679, 0.5419], ["Si", 0.3346, 0.4998, 0.541], ["Si", 0.5007, 0.8349, 0.5412], ["Si", 0.4996, 0.3329, 0.5411], ["Si", 0.6666, 0.6665, 0.541], ["Si", 0.8341, 0.001, 0.542], ["Si", 0.6663, 0.166, 0.5417], ["Si", 0.8331, 0.5005, 0.5407], ["Si", 0.9994, 0.8338, 0.5422], ["Si", 0.9992, 0.3332, 0.5415], ["C", 0.1667, 0.5, 0.5277], ["C", 0.3333, 0.8333, 0.5277], ["C", 0.1667, 1.0, 0.5277], ["C", 0.3333, 0.3333, 0.5277], ["C", 0.5, 0.6667, 0.5277], ["C", 0.5, 0.1667, 0.5277], ["C", 0.6667, 0.5, 0.5277], ["C", 0.8333, 0.8333, 0.5277], ["C", 0.6667, 1.0, 0.5277], ["C", 0.8333, 0.3333, 0.5277], ["C", 0.0, 0.6667, 0.5277], ["C", 0.0, 0.1667, 0.5277], ["Si", 0.1667, 0.5, 0.4865], ["Si", 0.3333, 0.8333, 0.4865], ["Si", 0.1667, 1.0, 0.4865], ["Si", 0.3333, 0.3333, 0.4865], ["Si", 0.5, 0.6667, 0.4865], ["Si", 0.5, 0.1667, 0.4865], ["Si", 0.6667, 0.5, 0.4865], ["Si", 0.8333, 0.8333, 0.4865], ["Si", 0.6667, 1.0, 0.4865], ["Si", 0.8333, 0.3333, 0.4865], ["Si", 0.0, 0.6667, 0.4865], ["Si", 0.0, 0.1667, 0.4865], ["C", 0.1667, 0.6667, 0.4728], ["C", 0.3333, 0.0, 0.4728], ["C", 0.1667, 0.1667, 0.4728], ["C", 0.3333, 0.5, 0.4728], ["C", 0.5, 0.8333, 0.4728], ["C", 0.5, 0.3333, 0.4728], ["C", 0.6667, 0.6667, 0.4728], ["C", 0.8333, 0.0, 0.4728], ["C", 0.6667, 0.1667, 0.4728], ["C", 0.8333, 0.5, 0.4728], ["C", 0.0, 0.8333, 0.4728], ["C", 0.0, 0.3333, 0.4728], ["Si", 0.1667, 0.6667, 0.4317], ["Si", 0.3333, 0.0, 0.4317], ["Si", 0.1667, 0.1667, 0.4317], ["Si", 0.3333, 0.5, 0.4317], ["Si", 0.5, 0.8333, 0.4317], ["Si", 0.5, 0.3333, 0.4317], ["Si", 0.6667, 0.6667, 0.4317], ["Si", 0.8333, 0.0, 0.4317], ["Si", 0.6667, 0.1667, 0.4317], ["Si", 0.8333, 0.5, 0.4317], ["Si", 0.0, 0.8333, 0.4317], ["Si", 0.0, 0.3333, 0.4317], ["C", 1.0, 0.5, 0.4182], ["C", 0.1667, 0.8333, 0.4182], ["C", 0.0, 0.0, 0.4182], ["C", 0.1667, 0.3333, 0.4182], ["C", 0.3333, 0.6667, 0.4182], ["C", 0.3333, 0.1667, 0.4182], ["C", 0.5, 0.5, 0.4182], ["C", 0.6667, 0.8333, 0.4182], ["C", 0.5, 1.0, 0.4182], ["C", 0.6667, 0.3333, 0.4182], ["C", 0.8333, 0.6667, 0.4182], ["C", 0.8333, 0.1667, 0.4182], ["Si", 1.0, 0.5, 0.377], ["Si", 0.1667, 0.8333, 0.377], ["Si", 0.0, 0.0, 0.377], ["Si", 0.1667, 0.3333, 0.377], ["Si", 0.3333, 0.6667, 0.377], ["Si", 0.3333, 0.1667, 0.377], ["Si", 0.5, 0.5, 0.377], ["Si", 0.6667, 0.8333, 0.377], ["Si", 0.5, 1.0, 0.377], ["Si", 0.6667, 0.3333, 0.377], ["Si", 0.8333, 0.6667, 0.377], ["Si", 0.8333, 0.1667, 0.377], ["C", 0.1667, 0.6667, 0.3633], ["C", 0.3333, 0.0, 0.3633], ["C", 0.1667, 0.1667, 0.3633], ["C", 0.3333, 0.5, 0.3633], ["C", 0.5, 0.8333, 0.3633], ["C", 0.5, 0.3333, 0.3633], ["C", 0.6667, 0.6667, 0.3633], ["C", 0.8333, 0.0, 0.3633], ["C", 0.6667, 0.1667, 0.3633], ["C", 0.8333, 0.5, 0.3633], ["C", 0.0, 0.8333, 0.3633], ["C", 0.0, 0.3333, 0.3633], ["H", 0.1667, 0.6667, 0.34], ["H", 0.3333, 0.0, 0.34], ["H", 0.1667, 0.1667, 0.34], ["H", 0.3333, 0.5, 0.34], ["H", 0.5, 0.8333, 0.34], ["H", 0.5, 0.3333, 0.34], ["H", 0.6667, 0.6667, 0.34], ["H", 0.8333, 0.0, 0.34], ["H", 0.6667, 0.1667, 0.34], ["H", 0.8333, 0.5, 0.34], ["H", 0.0, 0.8333, 0.34], ["H", 0.0, 0.3333, 0.34], ["Si", 0.9999, 0.4991, 0.0015], ["Si", 0.1619, 0.8256, 0.0011], ["Si", 0.0002, 0.9962, 0.9963], ["Si", 0.1602, 0.3297, 0.9968], ["Si", 0.3354, 0.6637, 0.0004], ["Si", 0.3335, 0.1675, 0.9991], ["Si", 0.4977, 0.4948, 0.002], ["Si", 0.6658, 0.8283, 0.0011], ["Si", 0.5006, 0.0018, 0.9993], ["Si", 0.6672, 0.3336, 0.0015], ["Si", 0.8348, 0.6636, 0.0007], ["Si", 0.8259, 0.1604, 0.9994], ["C", 0.1691, 0.6634, 0.014], ["C", 0.3309, 0.996, 0.0123], ["C", 0.1637, 0.1649, 0.0118], ["C", 0.3297, 0.4951, 0.0134], ["C", 0.5004, 0.8336, 0.0133], ["C", 0.4991, 0.3313, 0.0146], ["C", 0.6674, 0.663, 0.0141], ["C", 0.8332, 0.997, 0.012], ["C", 0.6647, 0.1643, 0.0141], ["C", 0.8352, 0.5, 0.0148], ["C", 0.9989, 0.8319, 0.0136], ["C", 0.9944, 0.3286, 0.0124], ["Si", 0.1675, 0.6661, 0.0551], ["Si", 0.3328, 0.9992, 0.0542], ["Si", 0.1657, 0.1663, 0.0535], ["Si", 0.3318, 0.4981, 0.0545], ["Si", 0.5, 0.8338, 0.0547], ["Si", 0.4993, 0.3329, 0.0551], ["Si", 0.6674, 0.666, 0.0551], ["Si", 0.8339, 0.9997, 0.0541], ["Si", 0.6663, 0.166, 0.0549], ["Si", 0.8338, 0.5002, 0.0553], ["Si", 0.9998, 0.8337, 0.0546], ["Si", 0.9986, 0.332, 0.0542], ["C", 0.1667, 0.5, 0.0683], ["C", 0.3333, 0.8333, 0.0683], ["C", 0.1667, 1.0, 0.0683], ["C", 0.3333, 0.3333, 0.0683], ["C", 0.5, 0.6667, 0.0683], ["C", 0.5, 0.1667, 0.0683], ["C", 0.6667, 0.5, 0.0683], ["C", 0.8333, 0.8333, 0.0683], ["C", 0.6667, 1.0, 0.0683], ["C", 0.8333, 0.3333, 0.0683], ["C", 0.0, 0.6667, 0.0683], ["C", 0.0, 0.1667, 0.0683], ["Si", 0.1667, 0.5, 0.1095], ["Si", 0.3333, 0.8333, 0.1095], ["Si", 0.1667, 1.0, 0.1095], ["Si", 0.3333, 0.3333, 0.1095], ["Si", 0.5, 0.6667, 0.1095], ["Si", 0.5, 0.1667, 0.1095], ["Si", 0.6667, 0.5, 0.1095], ["Si", 0.8333, 0.8333, 0.1095], ["Si", 0.6667, 1.0, 0.1095], ["Si", 0.8333, 0.3333, 0.1095], ["Si", 0.0, 0.6667, 0.1095], ["Si", 0.0, 0.1667, 0.1095], ["C", 0.1667, 0.6667, 0.1232], ["C", 0.3333, 0.0, 0.1232], ["C", 0.1667, 0.1667, 0.1232], ["C", 0.3333, 0.5, 0.1232], ["C", 0.5, 0.8333, 0.1232], ["C", 0.5, 0.3333, 0.1232], ["C", 0.6667, 0.6667, 0.1232], ["C", 0.8333, 0.0, 0.1232], ["C", 0.6667, 0.1667, 0.1232], ["C", 0.8333, 0.5, 0.1232], ["C", 0.0, 0.8333, 0.1232], ["C", 0.0, 0.3333, 0.1232], ["Si", 0.1667, 0.6667, 0.1643], ["Si", 0.3333, 0.0, 0.1643], ["Si", 0.1667, 0.1667, 0.1643], ["Si", 0.3333, 0.5, 0.1643], ["Si", 0.5, 0.8333, 0.1643], ["Si", 0.5, 0.3333, 0.1643], ["Si", 0.6667, 0.6667, 0.1643], ["Si", 0.8333, 0.0, 0.1643], ["Si", 0.6667, 0.1667, 0.1643], ["Si", 0.8333, 0.5, 0.1643], ["Si", 0.0, 0.8333, 0.1643], ["Si", 0.0, 0.3333, 0.1643], ["C", 1.0, 0.5, 0.1779], ["C", 0.1667, 0.8333, 0.1779], ["C", 0.0, 0.0, 0.1779], ["C", 0.1667, 0.3333, 0.1779], ["C", 0.3333, 0.6667, 0.1779], ["C", 0.3333, 0.1667, 0.1779], ["C", 0.5, 0.5, 0.1779], ["C", 0.6667, 0.8333, 0.1779], ["C", 0.5, 1.0, 0.1779], ["C", 0.6667, 0.3333, 0.1779], ["C", 0.8333, 0.6667, 0.1779], ["C", 0.8333, 0.1667, 0.1779], ["Si", 1.0, 0.5, 0.219], ["Si", 0.1667, 0.8333, 0.219], ["Si", 0.0, 0.0, 0.219], ["Si", 0.1667, 0.3333, 0.219], ["Si", 0.3333, 0.6667, 0.219], ["Si", 0.3333, 0.1667, 0.219], ["Si", 0.5, 0.5, 0.219], ["Si", 0.6667, 0.8333, 0.219], ["Si", 0.5, 1.0, 0.219], ["Si", 0.6667, 0.3333, 0.219], ["Si", 0.8333, 0.6667, 0.219], ["Si", 0.8333, 0.1667, 0.219], ["C", 0.1667, 0.6667, 0.2328], ["C", 0.3333, 0.0, 0.2328], ["C", 0.1667, 0.1667, 0.2328], ["C", 0.3333, 0.5, 0.2328], ["C", 0.5, 0.8333, 0.2328], ["C", 0.5, 0.3333, 0.2328], ["C", 0.6667, 0.6667, 0.2328], ["C", 0.8333, 0.0, 0.2328], ["C", 0.6667, 0.1667, 0.2328], ["C", 0.8333, 0.5, 0.2328], ["C", 0.0, 0.8333, 0.2328], ["C", 0.0, 0.3333, 0.2328], ["H", 0.1667, 0.6667, 0.256], ["H", 0.3333, 0.0, 0.256], ["H", 0.1667, 0.1667, 0.256], ["H", 0.3333, 0.5, 0.256], ["H", 0.5, 0.8333, 0.256], ["H", 0.5, 0.3333, 0.256], ["H", 0.6667, 0.6667, 0.256], ["H", 0.8333, 0.0, 0.256], ["H", 0.6667, 0.1667, 0.256], ["H", 0.8333, 0.5, 0.256], ["H", 0.0, 0.8333, 0.256], ["H", 0.0, 0.3333, 0.256], ["O", 0.9944, 0.0915, 0.8442], ["O", 0.2737, 0.7102, 0.7471], ["O", 0.0441, 0.7546, 0.9175], ["O", 0.3527, 0.6664, 0.6292], ["Si", 0.9221, 0.6395, 0.8942], ["O", 0.0073, 0.5213, 0.9651], ["La", 0.5647, 0.2733, 0.7271], ["Si", 0.2878, 0.9979, 0.7063], ["O", 0.6684, 0.8238, 0.6299], ["O", 0.9833, 0.6679, 0.6778], ["O", 0.9058, 0.1343, 0.7476], ["La", 0.8083, 0.9447, 0.6663], ["O", 0.6753, 0.3542, 0.6303], ["O", 0.011, 0.023, 0.634], ["O", 0.3948, 0.2163, 0.9083], ["Si", 0.3912, 0.2671, 0.8756], ["La", 0.6991, 0.2976, 0.7999], ["O", 0.952, 0.141, 0.8973], ["O", 0.0166, 0.484, 0.8158], ["Si", 0.3021, 0.4073, 0.7509], ["O", 0.0621, 0.4243, 0.8704], ["La", 0.7189, 0.6766, 0.7567], ["O", 0.9291, 0.6734, 0.734], ["O", 0.6475, 0.7976, 0.9652], ["O", 0.368, 0.0119, 0.7364], ["O", 0.2238, 0.4434, 0.7768], ["La", 0.9814, 0.3351, 0.9263], ["O", 0.405, 0.6138, 0.8455], ["O", 0.3422, 0.4967, 0.6771], ["O", 0.3468, 0.1654, 0.6974], ["La", 0.7681, 0.0834, 0.8515], ["O", 0.7877, 0.6654, 0.8924], ["O", 0.0676, 0.9846, 0.8907], ["O", 0.4006, 0.155, 0.8535], ["Si", 0.9587, 0.7599, 0.7041], ["O", 0.6723, 0.4574, 0.6799], ["O", 0.2322, 0.2617, 0.8724], ["O", 0.6134, 0.1558, 0.6831], ["O", 0.1765, 0.5996, 0.6696], ["La", 0.4107, 0.7095, 0.7116], ["O", 0.9942, 0.5234, 0.6308], ["O", 0.6759, 0.3435, 0.9672], ["O", 0.5154, 0.9821, 0.8462], ["O", 0.701, 0.222, 0.9196], ["O", 0.4514, 0.5474, 0.7391], ["La", 0.4475, 0.7728, 0.8831], ["La", 0.6295, 0.6256, 0.8429], ["O", 0.5196, 0.6496, 0.9181], ["La", 0.0427, 0.5736, 0.7624], ["O", 0.6492, 0.8877, 0.7564], ["La", 0.2126, 0.2198, 0.6675], ["Si", 0.3711, 0.9893, 0.8557], ["O", 0.8028, 0.1435, 0.9627], ["O", 0.57, 0.8947, 0.6802], ["O", 0.1616, 0.8084, 0.6325], ["Si", 0.7439, 0.0596, 0.7639], ["Si", 0.9631, 0.4625, 0.8496], ["O", 0.4627, 0.4082, 0.8112], ["La", 0.2325, 0.0022, 0.9296], ["La", 0.8431, 0.3318, 0.6701], ["O", 0.7079, 0.4462, 0.764], ["Si", 0.2682, 0.5345, 0.6515], ["O", 0.529, 0.4246, 0.8739], ["La", 0.3651, 0.9052, 0.7813], ["La", 0.8134, 0.8798, 0.9181], ["O", 0.522, 0.491, 0.6315], ["Si", 0.3716, 0.2562, 0.7936], ["Si", 0.4992, 0.6545, 0.9519], ["O", 0.3614, 0.2947, 0.7588], ["O", 0.6391, 0.9562, 0.9195], ["O", 0.5018, 0.5119, 0.9656], ["O", 0.4532, 0.1622, 0.7915], ["O", 0.6873, 0.8485, 0.8689], ["O", 0.9713, 0.6134, 0.8628], ["O", 0.3306, 0.1785, 0.6321], ["O", 0.9529, 0.3816, 0.7217], ["O", 0.3464, 0.1755, 0.9647], ["Si", 0.065, 0.1199, 0.8761], ["O", 0.5144, 0.0164, 0.963], ["O", 0.9649, 0.1871, 0.6897], ["Si", 0.9968, 0.2562, 0.7226], ["O", 0.1741, 0.3226, 0.726], ["O", 0.3345, 0.9231, 0.8886], ["O", 0.9946, 0.9807, 0.961], ["O", 0.1224, 0.8065, 0.7812], ["Si", 0.9869, 0.6503, 0.9485], ["Si", 0.6622, 0.489, 0.6464], ["O", 0.8491, 0.6575, 0.9639], ["O", 0.1121, 0.9165, 0.7041], ["O", 0.1363, 0.7937, 0.9655], ["O", 0.7947, 0.332, 0.8493], ["O", 0.6648, 0.1522, 0.7547], ["O", 0.8327, 0.1745, 0.6333], ["O", 0.2084, 0.1689, 0.8056], ["O", 0.1758, 0.3822, 0.632], ["O", 0.2485, 0.8967, 0.8321], ["O", 0.7665, 0.0987, 0.7992], ["La", 0.2148, 0.4028, 0.8265], ["O", 0.3601, 0.6638, 0.9642], ["Si", 0.6544, 0.0847, 0.9403], ["Si", 0.51, 0.9982, 0.6684], ["Si", 0.0859, 0.6663, 0.6525], ["O", 0.8269, 0.7911, 0.7006], ["O", 0.3444, 0.921, 0.6825], ["O", 0.8882, 0.5136, 0.9197], ["O", 0.8021, 0.6369, 0.6319], ["La", 0.6087, 0.403, 0.9268], ["La", 0.0502, 0.914, 0.8144], ["O", 0.5004, 0.001, 0.6332], ["O", 0.7983, 0.7376, 0.8033], ["O", 0.1382, 0.3358, 0.9621]]}, "definitions": "The barrier for holes is the channel's valence edge less the insulator's, and that for electrons is the insulator's conduction edge less the channel's. By our own rule, the glass's valence edge passes over one filled level for every 20 anions, which in oxides usually puts it 0.2 to 0.7 eV under the highest, and with nitrogen can put it further. Its conduction edge passes over up to as many empty levels that are spread over fewer than ten atoms.", "run_times": ["r²SCAN and HSE06 on the channel's crystal (8 atoms): 8 s on 16 vCPUs (Intel Xeon).", "melt, quench and vibrations of the glass with PET-MAD, 6 runs (99 atoms): 2,179 to 2,580 s each on 4 vCPUs (AMD EPYC).", "r²SCAN relaxation of the glass in the DFT code, 6 runs (99 atoms): 121 to 336 s each on 16 vCPUs (AMD EPYC, Intel Xeon).", "levels of the glass in the DFT code, once with HSE06 and twice with dielectric-dependent PBE0, 6 runs (99 atoms): 197 to 767 s each on 16 vCPUs (AMD EPYC, Intel Xeon).", "melt and quench of the insulator on the channel with PET-MAD, 10 runs (279 atoms): 674 to 1,968 s each on 16 vCPUs (AMD EPYC, Intel Xeon).", "r²SCAN relaxation of the stack in the DFT code, 10 runs (375 atoms): 196 to 589 s each on 16 vCPUs (AMD EPYC, Intel Xeon)."]}